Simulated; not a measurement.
{"formula": "Cs2KBP2", "space_group": "C2/m", "property": "relaxed structure and formation energy", "method": {"name": "r²SCAN+rVV10", "program": "dft"}, "notes": ["A learned potential took the relaxation's first steps, and DFT finished it. No distortion of lower symmetry was looked for, except any that an order of spins or orbitals brings, so the crystal may be unstable against one.", "The hull is built from a list of measured and predicted phases of these elements, in the same method. Most of those were relaxed by a learned potential and then loosely by DFT, which in a few left the potential's cell as it was.", "A label such as Cs1 counts that element's sites, in the structure's order.", "Our list of phases has no other structure of this formula, so none was compared.", "The gap in r²SCAN+rVV10 is typically 20 to 30% too narrow, by our tests."], "structure": {"cell": {"a": 13.274, "b": 5.456, "c": 13.108, "beta": 119.03}, "sites": [["Cs", "4i", 0.3213, 0, 0.4083], ["Cs", "4i", 0.4846, 0, 0.8202], ["K", "4i", 0.2032, 0, 0.8643], ["B", "2a", 0, 0, 0], ["B", "2c", 0, 0, 0.5], ["P", "4i", 0.0288, 0, 0.3812], ["P", "4i", 0.1523, 0, 0.085]], "relaxed_in": "r²SCAN+rVV10", "before_relaxation": {"source": "a calculated one from the Alexandria database", "space_group": "C2/m", "cell": {"a": 13.966, "b": 5.461, "c": 13.329, "beta": 120.18}, "sites": [["Cs", "4i", 0.3225, 0, 0.4088], ["Cs", "4i", 0.4787, 0, 0.8195], ["K", "4i", 0.2042, 0, 0.8644], ["B", "2a", 0, 0, 0], ["B", "2c", 0, 0, 0.5], ["P", "4i", 0.0281, 0, 0.3833], ["P", "4i", 0.1477, 0, 0.0793]]}}, "values": {"formation_energy_eV_per_atom": -0.562, "energy_above_hull_meV_per_atom": 14, "cohesive_energy_eV_per_atom": 3.21, "band_gap_eV": 2.15, "gap_is_direct": true, "least_direct_gap_eV": 2.15, "density_g_per_cm3": 3.02, "volume_Å3_per_atom": 34.58, "magnetic_order": "none", "dimensions_of_bonding": 3, "is_polar": false, "nearest_neighbours_Å": {"B–P": 1.77, "K–P": 3.2, "Cs–B": 3.43}, "neighbours": {"Cs1": "2 B at 3.43 Å, 6 P at 3.70 to 4.01 Å, 7 Cs at 4.15 to 4.81 Å and 2 K at 4.38 Å", "Cs2": "2 B at 3.55 Å, 7 P at 3.74 to 4.35 Å, 4 K (2 at 3.82, 1 at 4.05 and 1 at 4.20 Å) and 3 Cs (1 at 4.53 and 2 at 4.59 Å)", "K": "4 P (1 at 3.20, 2 at 3.21 and 1 at 3.27 Å), 6 Cs at 3.82 to 4.38 Å and 2 K at 4.17 Å [KP₄ tetrahedron, angles 100 to 116°]", "B1 and B2": "2 P at 1.77 Å (180° apart) and 4 Cs at 3.43 to 3.55 Å", "P1": "1 B at 1.77 Å, 1 K at 3.20 Å and 5 Cs (2 at 3.70, 1 at 3.72 and 2 at 3.74 Å)", "P2": "1 B at 1.77 Å, 3 K (2 at 3.21 and 1 at 3.27 Å) and 6 Cs at 3.71 to 4.35 Å"}, "lowest_mixture_of_other_formulas": [{"formula": "Cs3BP2", "space_group": "C2/c", "share_of_atoms": 0.667, "formation_energy_eV_per_atom": -0.593, "structure_is_from": "the Materials Project"}, {"formula": "K3BP2", "space_group": "C2/c", "share_of_atoms": 0.333, "formation_energy_eV_per_atom": -0.543, "structure_is_from": "the Materials Project"}], "energy_above_that_mixture_meV_per_atom": 14}, "notes_on_the_results": {"notes": ["The formation energy is relative to bcc Cs, bcc K, α-rhombohedral B and black P (measured enthalpies usually start from red P or else from white P, which lies higher).", "No moments survive from a start with parallel spins.", "The band gap is direct, at Γ."], "on_the_method": {"known_error": "On compounds with a large volume per atom in our tests, it missed measured formation enthalpies by 0.06 eV per atom and volumes by 1.7% on average. Its competing phases and elements may have used any of our builds. Put on one zero, their energies agreed within 0.13 meV per atom in nine of ten, but about one magnetic run in fifty ended in another state."}}, "run_times": {"relaxation_and_ground_state": ["The learned potential PET-MAD, first guess at the structure, which DFT may not use (12 atoms): 16 s on 4 vCPUs (AMD EPYC).", "r²SCAN+rVV10 single point (12 atoms, 20 k-points, spin-polarised): 22 s on 4 vCPUs (Intel Xeon).", "r²SCAN+rVV10 single point (12 atoms, 120 k-points): 7 s on 16 vCPUs (AMD EPYC).", "r²SCAN+rVV10 relaxation (12 atoms, 20 k-points, 7 steps): 14 s on 16 vCPUs (AMD EPYC).", "r²SCAN+rVV10 single point with band energies (12 atoms, 25 k-points, bands at 61 k-points): 7 s on 16 vCPUs (AMD EPYC).", "r²SCAN+rVV10 single point with band energies (12 atoms, 25 k-points, bands at 16 k-points): 26 s on 4 vCPUs (Intel Xeon).", "Together these used 12 vCPU-minutes."]}}